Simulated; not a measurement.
{"formula": "Hf5TiIn4", "space_group": "P4/mmm", "property": "plasma frequency and Fermi velocity", "method": {"name": "r²SCAN", "program": "The DFT code and BoltzTraP2 26.3.1", "known_error": "In our tests on 28 metals, its plasma frequencies missed the measured ones by 13% in the median and were mostly too high, most of all in the magnets Fe and FeSn, at 1.7 and 2.6 times the measured."}, "notes": ["BoltzTraP2 interpolated the bands from 648 irreducible k-points. The sums over the Fermi surface are at 300 K, without spin–orbit coupling. The plasma frequency is Drude's, unscreened. All electrons are taken to have one mean free path λ, which isn't calculated. Correlations that make electrons heavier are left out."], "values": {"plasma_frequency_eV": 3.98, "rms_fermi_velocity_1e5_m_per_s": 4.07, "resistivity_times_mean_free_path_1e-16_ohm_m2": 14.2, "lowest_plasma_frequency_eV": 1.79, "highest_plasma_frequency_eV": 4.71, "resistivity_times_mean_free_path_along_best_axis_1e-16_ohm_m2": 10.2, "resistivity_times_mean_free_path_along_worst_axis_1e-16_ohm_m2": 62.4}, "structure": {"cell": {"a": 3.089, "c": 22.147}, "sites": [["Hf", "1a", 0, 0, 0], ["Hf", "2g", 0, 0, 0.2005], ["Hf", "2g", 0, 0, 0.4066], ["Ti", "1d", 0.5, 0.5, 0.5], ["In", "2h", 0.5, 0.5, 0.1006], ["In", "2h", 0.5, 0.5, 0.3014]], "relaxed_in": "r²SCAN", "starting_structure": "a calculated one from the Alexandria database"}, "ground_state": {"method": "r²SCAN", "program": "dft", "energy_above_hull_meV_per_atom": 33, "magnetic_order": "none"}, "notes_on_the_results": {"notes": ["The plasma frequency is 4.71 eV in the ab plane and 1.79 along c, with a root mean square of 3.98. On their own k-mesh, these sums have 0.77 states per eV and atom at the Fermi level.", "The resistivity times λ is 10.2 × 10⁻¹⁶ Ω m² in the ab plane and 62.4 along c, with a harmonic mean of 14.2."]}, "run_times": {"this_property": ["r²SCAN single point with band energies (10 atoms, 200 k-points, bands at 63 k-points): 45 s on 4 vCPUs (Intel Xeon).", "r²SCAN single point with band energies, 6 runs (10 atoms, 200 k-points): from 27 s (bands at 108 k-points) to 45 s (bands at 648 k-points) on 16 vCPUs (Intel Xeon), summing to 3.4 min.", "BoltzTraP2, band interpolation and Boltzmann transport, 4 runs (10 atoms, 9 bands): from 5 s (63 irreducible k-points) to 9 s (264 irreducible k-points) on 4 vCPUs (AMD EPYC), summing to 26 s.", "Together these used 59 vCPU-minutes."]}}